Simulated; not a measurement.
{"film": "amorphous In–Ga–Zn oxide (In:Ga:Zn = 4:2:3)", "defect": "an oxygen vacancy", "method": "Plane-wave PAW DFT in VASP 6.6.1, with the potentials In_d, Ga_d_GW, Zn, O and H, at 450 eV, in a periodic amorphous cell of about 72 metal atoms, made self-consistent at the one k-point (¼, ¼, ¼). Each run begins with a rough one in PBEsol, which in a charged cell gives a BRMIX warning, as it starts from neutral atoms. Every run is a single point at a structure that r²SCAN relaxed in our DFT code, in a cell that a learned potential had quenched. A defect's structure is a minimum from a search about one site. It needn't be the lowest there, nor its charge the stable one. The cell has one defect for about 100 O, and a uniform background cancels any charge. Its O are matched to the perfect film's by the least movement, which also names any vacant site, and a distance from the defect is from the nearest of that site and its H. r²SCAN and LAK are meta-GGAs, and HSE06 is a screened hybrid. A quadrupole coupling, as NMR sees it, is C_Q = eQV_zz/h, where V_zz is the largest principal value in size of the electric field gradient at the nucleus, with the atoms at rest and no spin. η is that tensor's asymmetry, from 0 to 1, and near 1 the sign of C_Q means little. Q is 2.85783 for ²H, −25.58 for ¹⁷O, 772 for ¹¹⁵In, 107 for ⁷¹Ga and 122 for ⁶⁷Zn, in mb (Pyykkö, Mol. Phys. 116, 1328, 2018), the last good to 8%. The cores are frozen, so their polarisation is left out. The atoms described are any H, any hydroxyl's O, the nearest metal to any H on metal and, where electrons are trapped, the nearby metal or pair of metals whose spheres gain most s electrons in r²SCAN. Beside an H, those must also match the metals that hold the electrons in our DFT code. If that leaves no O or no metal, the most changed one is added, which is that within 4 Å whose 1s level the defect moves most, up or down. In, Ga and Zn count as bonded to O within 2.65, 2.35 and 2.5 Å, and to H within 2.45, 2.2 and 2.25, and H to O within 1.3.", "film's_making": "The film is modelled by 6 cubic, periodic and stoichiometric cells of 168 atoms, with no surface and no hydrogen of their own. A learned potential cooled each from a melt, at 10 K/ps from 1,900 to 700 K, at no pressure. 2 more of this film's cells were dropped for beginning to crystallise. r²SCAN relaxed the cells to zero pressure, though a cube keeps a shear stress of about 1 GPa, and aged them: it put a vacancy (neutral, and +2) or a proton at each O, or a hydride beside each metal atom, relaxed, undid that and relaxed again, and kept any form that was over 0.04 eV lower with no O–O or metal–metal bond. A wider search can still find lower ones. A sputtered or ALD film isn't made so, and its structure may differ.", "known_errors": "Against PySCF's r²SCAN with all electrons in 11 small molecules, the gradients at In, Ga and Zn were on average 10 to 12% too small with the usual potentials, and 2 to 4% with semicore ones, which free the next s and p shells. With either they were about 4% too small at O, and 3% too large at H. In four cells of amorphous InGaZnO₄, semicore potentials raised In's by 10%, Ga's by 9% and Zn's by 4%. No value here is corrected for that. In five defects' cells with the usual potentials, a cutoff of 600 eV or four k-points moved an element's in r²SCAN by under 1% on average. No larger cell was tried, and no second code has repeated a film.", "lab_check": "Against seven measured couplings of Zn, Ga and O in crystalline oxides and hydroxides, r²SCAN's median miss was 20%, which misses our bar of 15%, LAK's 20% and HSE06's 18%. r²SCAN's were 20 to 26% too small at three Ga, 43% at the one Zn, and up to 17% too large at three O. With semicore potentials, which we tried afterwards, its median miss was 18%. We found none at In or H, or in a film.", "series": "Quadrupole couplings: oxygen vacancies in amorphous In–Ga–Zn oxide (In:Ga:Zn = 4:2:3)", "cell": {"name": "cell 3, site 76", "atoms_with_no_defect": "In32 Ga16 Zn24 O96", "side_Å": 13.0, "film's_density_g/cm³": 6.04}, "charge": "+2", "metals_about_the_vacant_site_in_the_perfect_film": "In4", "atoms_within_4_Å_of_the_defect_or_described_below,_by_their_numbers_in_this_cell,_xyz_in_Å": "the vacant site: 0.00 0.00 0.00; In 27: 0.72 1.47 1.56; O 140: 0.67 -1.68 -1.39; In 16: -1.81 1.02 -0.99; O 93: -0.75 2.33 0.31; O 127: -2.35 -0.01 0.88; In 0: 1.50 0.09 -2.09; In 29: -1.30 -1.66 1.51; O 87: -0.08 1.34 -2.31; O 74: 0.00 -0.26 2.82; O 77: 2.31 0.10 1.64; O 99: 0.56 -2.56 1.62; O 150: 2.91 1.15 -0.93; In 26: -1.20 -2.12 -2.19; O 156: -2.40 -0.50 -2.25; O 80: -1.69 -2.88 -0.23; Ga 46: 1.66 -1.19 2.84; Zn 50: 3.62 -0.38 0.17; In 10: 1.22 -3.45 -0.18; O 119: 1.58 3.33 0.91; Ga 34: 0.03 3.96 -0.20", "about_this_form": ["The perfect film here is a lower form of the cell, to which the search for this defect led."], "nuclei": [{"nucleus": "¹⁷O of atom 140", "is": "the most changed O within 4 Å", "neighbours_(and_how_many_O_each_metal_has)": "In at 2.08 Å (4 O), In at 2.09 Å (5 O), In at 2.21 Å (6 O)", "from_the_defect_Å": 2.28, "in_the_perfect_film": "In at 2.07 Å (5 O), In at 2.13 Å (5 O), In at 2.16 Å (6 O)", "moved_from_there_Å": 0.55, "in_the_perfect_film_in_r²SCAN": {"C_Q_MHz": 5.78, "η": 0.34}, "C_Q_MHz": {"r²SCAN": 5.34, "LAK": 4.84, "HSE06": 5.71}, "η": {"r²SCAN": 0.73, "LAK": 0.78, "HSE06": 0.71}}, {"nucleus": "¹¹⁵In of atom 27", "is": "the most changed metal within 4 Å", "neighbours": "O at 2.10, 2.11, 2.13, 2.15 and 2.26 Å; nearest metal Ga at 3.10 Å", "from_the_defect_Å": 2.26, "in_the_perfect_film": "O at 2.09, 2.14, 2.16, 2.18, 2.35 and 2.38 Å; nearest metal Ga at 3.15 Å", "moved_from_there_Å": 0.17, "in_the_perfect_film_in_r²SCAN": {"C_Q_MHz": -251, "η": 0.79}, "C_Q_MHz": {"r²SCAN": -232, "LAK": -228, "HSE06": -248}, "η": {"r²SCAN": 0.23, "LAK": 0.24, "HSE06": 0.23}}], "other_atoms_within_4_Å": {"columns": "the atom (and its neighbours), its distance from the defect in Å, C_Q in MHz in the perfect film in r²SCAN, the same here in r²SCAN, LAK and HSE06, and η here in r²SCAN", "rows": ["In 16 (5 O, was 6 O) 2.30 139 -206 -205 -218 0.64", "O 93 (In2Ga, was In3Ga) 2.46 2.32 4.18 -3.91 4.41 0.92", "O 127 (In3) 2.51 5.40 6.28 5.79 6.60 0.20", "In 0 (4 O, was 5 O) 2.57 132 187 184 199 0.94", "In 29 (5 O, was 6 O) 2.60 -299 -257 -254 -271 0.81", "O 87 (In2Zn) 2.67 4.36 5.27 4.85 5.53 0.17", "O 74 (In2GaZn) 2.83 3.19 -3.14 -3.14 -3.16 0.94", "O 77 (InGaZn2) 2.83 -2.17 -3.32 -3.21 -3.46 0.52", "O 99 (In2GaZn, was In2Zn) 3.08 2.68 2.05 -1.81 2.26 0.86", "O 150 (In3Zn) 3.27 2.48 -2.76 -2.64 -2.90 0.87", "In 26 (5 O) 3.28 -184 -109 -108 -116 0.62", "O 156 (In2Zn) 3.32 5.59 5.80 5.24 6.09 0.13", "O 80 (In2Ga) 3.35 4.71 4.69 4.33 4.94 0.35", "Ga 46 (5 O, was 4 O) 3.50 -22.8 -23.5 -23.7 -24.5 0.54", "Zn 50 (5 O) 3.65 9.4 9.5 9.7 9.4 0.51", "In 10 (6 O) 3.67 263 -283 -282 -300 0.85", "O 119 (In2Ga2) 3.80 1.85 -2.13 -1.92 -2.29 0.82", "Ga 34 (5 O) 3.96 -18.4 13.5 13.7 14.1 0.73"]}, "run_times": ["r²SCAN ground state, with core levels and field gradients, in VASP, 2 runs (167 to 168 atoms): 560 to 651 s each on 16 vCPUs (AMD EPYC).", "LAK ground state, with core levels and field gradients, in VASP (167 atoms): 704 s on 16 vCPUs (AMD EPYC).", "HSE06 ground state, with core levels and field gradients, in VASP (167 atoms): 3,250 s on 16 vCPUs (Intel Xeon)."]}